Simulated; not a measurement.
{"formula": "BaDy2CoO5", "space_group": "Pnma", "property": "a calculation that gave no result", "of": {"calculation": "the electrons' response", "settings": {"functional": "hse06"}}, "method": {"name": "the electrons' response in HSE06, for the crystal as relaxed in r²SCAN+U (U = 2.3 eV on Co)", "program": "our DFT code"}, "notes": ["The remaining notes are on the crystal's structure and ground state.", "Dy is calculated as trivalent, with its 4f electrons held in the core, so their moment and levels are left out. Its PAW file is pslibrary's, regenerated with an added f projector that was set by agreement with VASP.", "In our tests on oxides, the gap in r²SCAN with a U missed measured ones by 0.5 eV on average, and was about as often too wide as too narrow.", "r²SCAN+U can choose the wrong magnetic order, or give one to a crystal that really has none."], "structure": {"cell": {"a": 12.277, "b": 5.713, "c": 7.062}, "sites": [["Ba", "4c", 0.099, 0.25, 0.0786], ["Dy", "4c", 0.2082, 0.25, 0.6208], ["Dy", "4c", 0.4256, 0.25, 0.9013], ["Co", "4c", 0.3469, 0.25, 0.307], ["O", "4c", 0.3981, 0.25, 0.5756], ["O", "8d", 0.0654, 0.5037, 0.6672], ["O", "8d", 0.2248, 0.0016, 0.3608]], "relaxed_in": "r²SCAN+U (U = 2.3 eV on Co)", "starting_structure": "a calculated one from the Materials Project"}, "ground_state": {"method": "r²SCAN+U", "program": "our DFT code", "energy_above_hull_meV_per_atom": 0, "magnetic_order_without_4f_moments": "antiferromagnetic"}, "notes_on_the_results": {"notes": ["It was stopped before it finished."]}, "run_times": {"this_calculation": ["Our DFT code, HSE06 single point, unfinished (72 atoms, 8 k-points, spin-polarised): 5.0 h on 16 vCPUs (Intel Xeon)."]}}